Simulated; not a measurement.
{"material": "amorphous Ta₀.₉Si₀.₁O₁.₇₈N₀.₄₅ on GaN", "family": "amorphous insulators on GaN and silicon carbide", "design": {"channel": "GaN", "host": "Ta", "guest": "Si", "share": 0.1, "nitrogen": 0.2}, "what": "one cell of amorphous Ta₀.₉Si₀.₁O₁.₇₈N₀.₄₅", "formula": "Ta28N14O55Si3", "method": "Quenched from the melt with the learned potential PET-MAD, which also gave the vibrations, and relaxed with its cell in r²SCAN (our DFT code). The gap with vibrations is from one snapshot, so its difference from the gap at rest is noisy. A gap is at Γ. It passes over one filled level for every 20 anions, and up to as many empty ones that are spread over fewer than ten atoms. The optical permittivity is from r²SCAN in VASP.", "check_against_measurements": {"summary": "Barriers for holes were compared with 18 photoemission values from three groups, mostly of simple oxides on GaN. A change of insulator within one group's values was 0.63 eV off, against 1.03 eV for predicting no change, but among the metal oxides alone it was hardly better than predicting no change. Barriers for electrons failed the same check (1.6 eV off, no better than no change), and oxynitrides, the interface's own dipole and the other properties are unchecked.", "properties": {"barrier for holes": {"bar": "missed, with an error in a change of 0.63 eV, where 0.5 was allowed and predicting no change gives 1.03", "least_change_taken_as_resolved": "0.65 eV"}}, "failed": {"barrier for electrons": "an error in a change of 1.63 eV, against a bar of 0.50 and 1.60 for predicting no change"}}, "known_limit": "Against 12 measured cases on GaN and SiC, ten of this method's conduction edges were within about 0.8 eV, as often high as low. MgO's was about 3 eV too low, and that of an oxide of Al and Ti 1.5 eV too high. So a change in the barrier for electrons between insulators was no better than predicting none.", "caveats": ["By our own rule, a cell is partly crystallised if its cations' strongest Bragg peak is over half a perfect crystal's. Glassy ones have 0.15 to 0.4 of it, and some lie between.", "The hybrid's gaps of these glasses can miss those of real films by about 2 eV either way. Silica's is 9.9 eV against a measured 8.9 (Afanas'ev and Stesmans, 2000), and MgO's barriers on GaN are 2.3 eV for holes and 0.1 for electrons, against a measured 1.2 and 2.8 (Supardan and colleagues, 2019)."], "quench_ps": 13.8, "partly_crystallised": false, "density_g_cm3": 6.922, "optical_permittivity_zz": 4.479, "gap_ev": {"r2scan": 2.992, "hse06": 3.827, "dielectric_dependent_pbe0": 4.368, "dielectric_dependent_pbe0_with_vibrations": 4.283}, "cations": {"Si": {"anions_around": 4.0, "median_bond_angstrom": 1.653}, "Ta": {"anions_around": 5.286, "median_bond_angstrom": 1.956}}, "largest_force_left_ev_angstrom": 0.063, "structure_from_learned_potential": {"lattice_angstrom": [[11.507, 0.0, 0.0], [0.0, 11.507, 0.0], [0.0, 0.0, 11.507]], "sites_fractional": [["O", 0.4455, 0.9281, 0.3193], ["Ta", 0.9866, 0.888, 0.1281], ["Ta", 0.0236, 0.8926, 0.8119], ["Ta", 0.4458, 0.0031, 0.1675], ["O", 0.6278, 0.3671, 0.6978], ["O", 0.471, 0.5823, 0.9794], ["O", 0.1916, 0.4017, 0.7172], ["Ta", 0.6603, 0.1887, 0.0895], ["Ta", 0.1918, 0.6778, 0.6685], ["O", 0.016, 0.0497, 0.7675], ["O", 0.7975, 0.2019, 0.426], ["N", 0.0678, 0.1482, 0.4163], ["Ta", 0.0494, 0.9859, 0.4185], ["Ta", 0.2852, 0.2793, 0.7782], ["O", 0.4977, 0.078, 0.7482], ["O", 0.9629, 0.9229, 0.9667], ["O", 0.1491, 0.364, 0.4711], ["O", 0.1657, 0.8426, 0.902], ["Ta", 0.4921, 0.3834, 0.2679], ["N", 0.0125, 0.2646, 0.6458], ["Ta", 0.698, 0.735, 0.0933], ["Si", 0.0193, 0.195, 0.7803], ["O", 0.1959, 0.5408, 0.2915], ["O", 0.4091, 0.2942, 0.6446], ["N", 0.0744, 0.7452, 0.1442], ["O", 0.9399, 0.4756, 0.5085], ["O", 0.5449, 0.5933, 0.757], ["O", 0.197, 0.9068, 0.4271], ["O", 0.3689, 0.8797, 0.0858], ["Ta", 0.3537, 0.8418, 0.458], ["N", 0.9408, 0.0051, 0.5402], ["O", 0.4, 0.3375, 0.1395], ["Ta", 0.0767, 0.4373, 0.6033], ["O", 0.1393, 0.9516, 0.1126], ["O", 0.9546, 0.5197, 0.2235], ["N", 0.6449, 0.2384, 0.9175], ["N", 0.0375, 0.5853, 0.7026], ["Ta", 0.4115, 0.1173, 0.5984], ["O", 0.3941, 0.9625, 0.5647], ["O", 0.6386, 0.723, 0.9386], ["N", 0.6513, 0.3374, 0.1743], ["O", 0.7982, 0.6348, 0.6038], ["Ta", 0.8865, 0.6149, 0.748], ["O", 0.3481, 0.376, 0.3691], ["O", 0.8994, 0.2907, 0.2178], ["O", 0.8243, 0.8284, 0.1206], ["Ta", 0.6463, 0.1482, 0.4001], ["O", 0.6833, 0.9776, 0.39], ["O", 0.482, 0.5357, 0.3007], ["Si", 0.7944, 0.5247, 0.9892], ["O", 0.522, 0.7887, 0.4788], ["N", 0.861, 0.4042, 0.0343], ["Ta", 0.3198, 0.5331, 0.9317], ["N", 0.3935, 0.4223, 0.8226], ["O", 0.5875, 0.1116, 0.2362], ["O", 0.2745, 0.1363, 0.6895], ["O", 0.0922, 0.2244, 0.0555], ["N", 0.1947, 0.5665, 0.5379], ["N", 0.9075, 0.2342, 0.8722], ["Ta", 0.2207, 0.8133, 0.0505], ["N", 0.355, 0.2089, 0.9302], ["O", 0.567, 0.2928, 0.3859], ["O", 0.5728, 0.1254, 0.5382], ["O", 0.7626, 0.4914, 0.3581], ["O", 0.8125, 0.1357, 0.0811], ["Ta", 0.2132, 0.2444, 0.3876], ["Ta", 0.063, 0.6237, 0.2634], ["Ta", 0.7614, 0.3028, 0.7852], ["Ta", 0.4876, 0.4468, 0.6849], ["N", 0.5455, 0.0558, 0.032], ["Ta", 0.3194, 0.5408, 0.4207], ["O", 0.1999, 0.2718, 0.2321], ["O", 0.5918, 0.7987, 0.2003], ["Ta", 0.9186, 0.1678, 0.5396], ["O", 0.9644, 0.9511, 0.2807], ["Ta", 0.2617, 0.2611, 0.0733], ["O", 0.6769, 0.4981, 0.9126], ["O", 0.8722, 0.6169, 0.9181], ["Ta", 0.8024, 0.4178, 0.2087], ["O", 0.1104, 0.8213, 0.6848], ["O", 0.432, 0.5174, 0.5462], ["Ta", 0.5058, 0.1422, 0.8944], ["N", 0.7452, 0.5826, 0.1199], ["O", 0.8405, 0.4472, 0.7584], ["O", 0.7922, 0.2012, 0.6651], ["O", 0.2321, 0.4111, 0.0002], ["O", 0.9822, 0.6831, 0.3952], ["O", 0.1402, 0.2269, 0.8419], ["Ta", 0.8447, 0.5989, 0.451], ["O", 0.3356, 0.1546, 0.4484], ["O", 0.3157, 0.7577, 0.5949], ["O", 0.905, 0.7873, 0.7729], ["Ta", 0.9334, 0.2528, 0.0411], ["Ta", 0.6226, 0.8313, 0.3652], ["Si", 0.58, 0.6, 0.8916], ["O", 0.333, 0.6992, 0.373], ["O", 0.3341, 0.1114, 0.1561], ["O", 0.2627, 0.656, 0.0402], ["O", 0.2627, 0.6241, 0.8066], ["O", 0.7467, 0.7306, 0.3862]]}, "structure_after_r2scan": {"lattice_angstrom": [[11.53, 0.124, -0.059], [0.124, 11.185, 0.232], [-0.059, 0.232, 11.59]], "sites_fractional": [["O", 0.4474, 0.9184, 0.3261], ["Ta", 0.9764, 0.9187, 0.112], ["Ta", 0.0048, 0.9, 0.7978], ["Ta", 0.4515, 0.978, 0.1647], ["O", 0.6295, 0.3685, 0.7048], ["O", 0.4632, 0.5928, 0.9766], ["O", 0.1932, 0.3995, 0.7218], ["Ta", 0.6743, 0.1696, 0.0979], ["Ta", 0.1797, 0.6875, 0.6743], ["O", 0.9937, 0.064, 0.7339], ["O", 0.8064, 0.1884, 0.4458], ["N", 0.0757, 0.1584, 0.4389], ["Ta", 0.0582, 0.9933, 0.4073], ["Ta", 0.2883, 0.2735, 0.7854], ["O", 0.5066, 0.0573, 0.7608], ["O", 0.9499, 0.9452, 0.9449], ["O", 0.1806, 0.3803, 0.4849], ["O", 0.1438, 0.8362, 0.8896], ["Ta", 0.4953, 0.3866, 0.2569], ["N", 0.012, 0.2765, 0.6495], ["Ta", 0.6935, 0.7479, 0.0905], ["Si", 0.0198, 0.2026, 0.7832], ["O", 0.1835, 0.5498, 0.2964], ["O", 0.4199, 0.2864, 0.6647], ["N", 0.0626, 0.7647, 0.1366], ["O", 0.952, 0.4763, 0.494], ["O", 0.5426, 0.6017, 0.7581], ["O", 0.2061, 0.907, 0.4233], ["O", 0.3549, 0.8728, 0.087], ["Ta", 0.357, 0.8334, 0.4682], ["N", 0.9477, 0.9849, 0.5216], ["O", 0.3949, 0.3519, 0.1281], ["Ta", 0.0729, 0.4412, 0.6083], ["O", 0.1307, 0.9689, 0.0801], ["O", 0.9464, 0.5237, 0.2226], ["N", 0.6542, 0.2253, 0.9213], ["N", 0.0291, 0.5843, 0.708], ["Ta", 0.424, 0.109, 0.6142], ["O", 0.4141, 0.9559, 0.5629], ["O", 0.631, 0.7356, 0.9384], ["N", 0.6539, 0.3246, 0.1652], ["O", 0.7979, 0.633, 0.5889], ["Ta", 0.8755, 0.6153, 0.7422], ["O", 0.356, 0.3864, 0.36], ["O", 0.8974, 0.2848, 0.2205], ["O", 0.8236, 0.8396, 0.1086], ["Ta", 0.6547, 0.1426, 0.4098], ["O", 0.6795, 0.9647, 0.4178], ["O", 0.5238, 0.5381, 0.2623], ["Si", 0.791, 0.5318, 0.9886], ["O", 0.5242, 0.7657, 0.4819], ["N", 0.8612, 0.4079, 0.0367], ["Ta", 0.3149, 0.5322, 0.9358], ["N", 0.3949, 0.4236, 0.8284], ["O", 0.607, 0.0951, 0.2423], ["O", 0.2819, 0.1292, 0.6946], ["O", 0.097, 0.2293, 0.0633], ["N", 0.1755, 0.5853, 0.5435], ["N", 0.9141, 0.2384, 0.8791], ["Ta", 0.2032, 0.8146, 0.0399], ["N", 0.363, 0.1998, 0.9364], ["O", 0.5774, 0.2893, 0.3755], ["O", 0.5795, 0.1335, 0.5478], ["O", 0.7633, 0.479, 0.358], ["O", 0.8316, 0.1185, 0.0862], ["Ta", 0.2231, 0.2481, 0.3979], ["Ta", 0.0506, 0.6336, 0.2562], ["Ta", 0.7609, 0.2953, 0.7899], ["Ta", 0.4865, 0.4514, 0.6938], ["N", 0.5565, 0.0405, 0.0391], ["Ta", 0.2939, 0.5342, 0.4357], ["O", 0.2136, 0.2572, 0.2399], ["O", 0.5869, 0.8213, 0.1929], ["Ta", 0.9273, 0.1484, 0.5596], ["O", 0.9765, 0.9817, 0.2627], ["Ta", 0.2695, 0.2545, 0.0783], ["O", 0.671, 0.503, 0.9188], ["O", 0.864, 0.6251, 0.9107], ["Ta", 0.7968, 0.4149, 0.2079], ["O", 0.0978, 0.834, 0.6732], ["O", 0.4142, 0.5106, 0.5541], ["Ta", 0.5152, 0.1312, 0.9008], ["N", 0.7428, 0.5896, 0.1175], ["O", 0.8331, 0.4492, 0.7606], ["O", 0.7972, 0.1894, 0.6778], ["O", 0.225, 0.4006, 0.987], ["O", 0.9734, 0.6955, 0.384], ["O", 0.1445, 0.205, 0.8437], ["Ta", 0.8429, 0.5972, 0.4389], ["O", 0.3443, 0.1584, 0.4614], ["O", 0.314, 0.759, 0.609], ["O", 0.8901, 0.7959, 0.7592], ["Ta", 0.9388, 0.2536, 0.0469], ["Ta", 0.6128, 0.8284, 0.367], ["Si", 0.5738, 0.6097, 0.8936], ["O", 0.3357, 0.6886, 0.3839], ["O", 0.3502, 0.104, 0.1571], ["O", 0.2462, 0.6504, 0.0417], ["O", 0.2527, 0.6266, 0.8118], ["O", 0.7394, 0.7222, 0.3603]]}, "run_times": ["r²SCAN and HSE06 on the channel's crystal in our DFT code (4 atoms): 11 s on 16 vCPUs (Intel Xeon).", "melt, quench and vibrations of the glass with PET-MAD, 6 runs (100 atoms): 990 to 1,736 s each on 4 vCPUs (AMD EPYC, Intel Xeon).", "r²SCAN relaxation of the glass in our DFT code, 6 runs (100 atoms): 246 to 789 s each on 16 vCPUs (Intel Xeon).", "levels of the glass in our DFT code, once with HSE06 and twice with dielectric-dependent PBE0, 6 runs (100 atoms): 361 to 984 s each on 16 vCPUs (Intel Xeon).", "melt and quench of the insulator on the channel with PET-MAD, 10 runs (283 atoms): 893 to 1,478 s each on 16 vCPUs (AMD EPYC, Intel Xeon).", "r²SCAN relaxation of the stack in our DFT code, 10 runs (373 atoms): 427 to 1,465 s each on 16 vCPUs (Intel Xeon)."]}